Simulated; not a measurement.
{"formula": "CaZrO3", "space_group": "R-3", "property": "infrared spectrum", "method": {"name": "r²SCAN, from the harmonic vibrations at Γ and the Born charges", "program": "dft", "known_error": "In our tests of r²SCAN on 200 measured infrared and Raman lines of 41 crystals, half of the frequencies were within 1.6% and nine in ten within 7%, soft ones worst, but no intensity was compared with a measurement."}, "notes": ["By symmetry, the optical modes are 5Ag + 5Eg, seen in Raman spectra alone; and 4Au + 4Eu, seen in infrared spectra alone.", "Only a few kinds of bond are examined in naming a mode's motion, so it may also stretch others.", "The lines are at their harmonic, transverse frequencies. Stability away from Γ wasn't calculated. Intensities are areas, averaged over directions and for a mole of the formula as it's written. A relative one has the largest as 100, and is null where symmetry forbids the line. Brackets give the direction of the field that is absorbed. Only the main shares of the kinetic energy are given.", "The remaining notes are on the crystal's structure and ground state.", "The gap in r²SCAN is typically 20 to 30% too narrow, by our tests."], "structure": {"cell": {"a": 5.58, "c": 15.2}, "sites": [["Ca", "6c", 0, 0, 0.1387], ["Zr", "6c", 0, 0, 0.3514], ["O", "18f", 0.0214, 0.3903, 0.923]], "relaxed_in": "r²SCAN", "starting_structure": "a calculated one from the Open Quantum Materials Database"}, "values": {"infrared_active_lines": 8, "strongest_line_cm-1": 296, "its_intensity_km_per_mol": 1788, "total_intensity_km_per_mol": 4783, "highest_polar_longitudinal_frequency_cm-1": 695, "lines": [{"frequency_cm-1": 162, "symmetry": "Ag", "relative_intensity": null, "raman_active": true, "kinetic_energy": "Zr 83%, Ca 16%"}, {"frequency_cm-1": 212, "symmetry": "Eu (⊥ c)", "relative_intensity": 2, "raman_active": false, "kinetic_energy": "Ca 71%, Zr 26%"}, {"frequency_cm-1": 232, "symmetry": "Ag", "relative_intensity": null, "raman_active": true, "kinetic_energy": "Ca 81%, Zr 16%"}, {"frequency_cm-1": 236, "symmetry": "Eg", "relative_intensity": null, "raman_active": true, "kinetic_energy": "Ca 47%, O 47%"}, {"frequency_cm-1": 241, "symmetry": "Au (∥ c)", "relative_intensity": 23, "raman_active": false, "kinetic_energy": "Ca 55%, O 44%"}, {"frequency_cm-1": 253, "symmetry": "Eg", "relative_intensity": null, "raman_active": true, "kinetic_energy": "O 47%, Zr 31%, Ca 23%"}, {"frequency_cm-1": 291, "symmetry": "Eg", "relative_intensity": null, "raman_active": true, "kinetic_energy": "Zr 53%, Ca 28%, O 19%"}, {"frequency_cm-1": 296, "symmetry": "Eu (⊥ c)", "relative_intensity": 100, "raman_active": false, "kinetic_energy": "O 82%"}, {"frequency_cm-1": 303, "symmetry": "Ag", "relative_intensity": null, "raman_active": true, "kinetic_energy": "O 97%"}, {"frequency_cm-1": 324, "symmetry": "Au (∥ c)", "relative_intensity": 0, "raman_active": false, "kinetic_energy": "O 59%, Ca 22%, Zr 19%"}, {"frequency_cm-1": 389, "symmetry": "Eu (⊥ c)", "relative_intensity": 51, "raman_active": false, "kinetic_energy": "O 95%", "motion": "stretches Zr–O"}, {"frequency_cm-1": 428, "symmetry": "Au (∥ c)", "relative_intensity": 40, "raman_active": false, "kinetic_energy": "O 71%, Zr 28%", "motion": "stretches Zr–O"}, {"frequency_cm-1": 437, "symmetry": "Eg", "relative_intensity": null, "raman_active": true, "kinetic_energy": "O 93%", "motion": "stretches Zr–O"}, {"frequency_cm-1": 451, "symmetry": "Ag", "relative_intensity": null, "raman_active": true, "kinetic_energy": "O 99%", "motion": "stretches Zr–O"}, {"frequency_cm-1": 482, "symmetry": "Eu (⊥ c)", "relative_intensity": 48, "raman_active": false, "kinetic_energy": "O 94%", "motion": "stretches Zr–O"}, {"frequency_cm-1": 542, "symmetry": "Eg", "relative_intensity": null, "raman_active": true, "kinetic_energy": "O 95%", "motion": "stretches Zr–O"}, {"frequency_cm-1": 641, "symmetry": "Ag", "relative_intensity": null, "raman_active": true, "kinetic_energy": "O 100%", "motion": "stretches Zr–O"}, {"frequency_cm-1": 653, "symmetry": "Au (∥ c)", "relative_intensity": 3, "raman_active": false, "kinetic_energy": "O 99%", "motion": "stretches Zr–O"}]}, "ground_state": {"method": "r²SCAN", "program": "dft", "energy_above_hull_meV_per_atom": 17, "magnetic_order": "none"}, "notes_on_the_results": {"notes": ["The Born charges, as means over directions and each element's atoms, are 2.57 for Ca, 4.71 for Zr and −2.43 for O. A line's dipole needn't follow from the mean Born charges, since their principal values run from 3.58 to 5.28 for Zr and from −3.37 to −1.47 for O.", "The remaining notes are on the crystal's structure and ground state.", "The crystal lies 17 meV per atom above another structure of this formula, a measured one (COD 1532747) in space group Pnma."]}, "run_times": {"this_property": ["r²SCAN DFPT Γ-point phonons, permittivity and Born charges with their ground state (10 atoms, 4×4×4 k-mesh, further k-points of its own for the field's response): 15 s on 16 vCPUs (AMD EPYC)."]}}